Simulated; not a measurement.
{"formula": "SrAl2S4", "space_group": "Fddd", "property": "point defect", "of": {"defect": "Al vacancy", "site": ["Al", "32h", 0.084, 0.303, 0.2499]}, "method": {"name": "HSE06 supercell at one k-point, with the atoms held where r²SCAN left them after a search in PBEsol, and corrected for its size", "program": "VASP 6.6.1, with our DFT code for the band gap and the permittivities, and pydefect 0.10.1 for the correction", "known_error": "This sort of defect wasn't checked systematically, but donors' levels deeper than 0.1 eV were 0.3 eV from measured ones on average, and anion vacancies' 0.5 eV; it binds localised holes less deeply than our study in r²SCAN, by up to 2 eV in the widest gaps."}, "notes": ["The remaining notes are on the crystal's structure and ground state.", "The gap in r²SCAN is typically 20 to 30% too narrow, by our tests."], "caution": "Some of these results are doubtful; see the notes after them.", "structure": {"origin_choice": 2, "cell": {"a": 12.174, "b": 20.55, "c": 21.04}, "sites": [["Sr", "8a", 0.125, 0.125, 0.125], ["Sr", "8b", 0.125, 0.125, 0.625], ["Sr", "16g", 0.125, 0.125, 0.3736], ["Al", "32h", 0.084, 0.303, 0.2499], ["Al", "32h", 0.1219, 0.2627, 0.7504], ["S", "32h", 0.0007, 0, 0.9189], ["S", "32h", 0.0009, 0.2503, 0.6693], ["S", "32h", 0.0097, 0.3459, 0.4992], ["S", "32h", 0.014, 0.0747, 0.7507]], "relaxed_in": "r²SCAN", "starting_structure": "a calculated one from the Materials Project"}, "values": {"stable_charges": null, "transition_levels": null}, "ground_state": {"method": "r²SCAN", "program": "our DFT code", "energy_above_hull_meV_per_atom": 0, "magnetic_order": "none"}, "notes_on_the_results": {"notes": ["Charges from +3 to −3 were calculated, in a supercell of 56 atoms whose images lie 11.9 Å apart. There, at one mean-value k-point, away from Γ, VASP relaxed 54 defect structures with PBEsol, and then, with r²SCAN, the best at each charge that the defect held. A relaxation stops, often at its first step in the second functional, once it is predicted to gain under 4 meV more in the first or 8 meV in the second, and that gain is counted. One that runs out of steps may have up to 50 meV left. The size correction (after Kumagai and Oba) uses a static permittivity of 7.4 to 8.2 by axis. Of two sites it is on the one that is lowest at a charge of −3, by 0.16 eV in PBEsol. Its other charges were started only there, and on another site its levels may differ.", "VASP then ran HSE06 on seven of the defect's structures and on the perfect cell, with the atoms held. Those are the states that were stable in r²SCAN or might become so, and the hybrid hasn't tested any other charge. The valence-band top is the perfect cell's highest level, moved by r²SCAN's step from its k-point to the true top, and the gap of 4.8 eV is HSE06's by our DFT code.", "Its levels in HSE06 aren't settled, since not every run finished soundly.", "Counting from the valence-band top, the study from r²SCAN's energies, in the same gap, has (+3/+2) at 0.32 eV; (+2/+1) at 0.84 eV; (+1/−1) unsettled at 1.89 eV; (−1/−2) unsettled at 2.15 eV; (−2/−3) at 2.97 eV. That study's energy at a charge of −2 isn't plain r²SCAN's, whose self-interaction tends to spread a carrier. The trapped hole's energy is taken from its orbital, as calculated in the same structure without that carrier.", "These further numbers aren't settled. By HSE06's own states, at +3, +2, +1, −1, −2 and −3, (+3/+2) lies 0.40 eV above the valence-band top, (+2/+1) lies 0.70 eV above the valence-band top, (+1/−1) lies 2.00 eV above the valence-band top, the metastable (−2/−3) lies 2.28 eV below the conduction-band bottom and (−1/−3) lies 2.20 eV below the conduction-band bottom."]}, "run_times": {"this_property": ["Our DFT code, r²SCAN single point (56 atoms, 2×2×2 k-mesh): 31 s on 4 vCPUs (AMD EPYC).", "Our DFT code, HSE06 single point with band energies (56 atoms, 4 k-points, bands at 1 k-point): 3.6 min on 32 vCPUs (AMD EPYC).", "Our DFT code, r²SCAN single point with band energies (56 atoms, 3×3×3 k-mesh, bands at 4 k-points): 23 s on 16 vCPUs (AMD EPYC).", "Our DFT code, r²SCAN DFPT Γ-point phonons, permittivity and Born charges with their ground state (56 atoms, 2×2×2 k-mesh, further k-points of its own for the field's response): 3.5 min on 16 vCPUs (AMD EPYC).", "pydefect, finite-size charge corrections, 73 runs: 2 to 3 s each on 4 vCPUs, summing to 3.1 min.", "Its runs, timed or not, include those on the perfect crystal, and the semilocal search for the defect's structures."]}}